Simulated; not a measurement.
{"formula": "Rb2(C6HO4Cl2)2(C6H2O4Cl2)·6H2O", "space_group": "P-1", "property": "point defect", "of": {"defect": "Rb vacancy"}, "method": {"name": "r²SCAN+rVV10 supercell at one k-point, searched from several starting structures in PBEsol, corrected for its size, and set against HSE06's band edges", "program": "VASP 6.6.1, with our DFT code for the band edges and the permittivity, and pydefect 0.10.1 for the correction"}, "notes": ["Charges from +3 to −1 were calculated, in a supercell of 120 atoms whose images lie 9.4 Å apart. There, at one mean-value k-point, away from Γ, VASP relaxed eight defect structures with PBEsol, and then, with r²SCAN+rVV10, the best at each charge that the defect held. A relaxation stops, often at its first step in the second functional, once it is predicted to gain under 4 meV more in the first or 8 meV in the second, and that gain is counted. One that runs out of steps may have up to 50 meV left. The size correction (after Kumagai and Oba) uses a static permittivity of 5.1 to 8.7 by axis.", "The remaining notes are on the crystal's structure and ground state.", "The gap in r²SCAN+rVV10 is typically 20 to 30% too narrow, by our tests."], "caution": "Some of these results are doubtful; see the notes after them.", "values": {"stable_charges": null, "transition_levels": null, "formation_energy_with_fermi_level_at_valence_band_top_eV": null, "formation_energy_with_fermi_level_in_mid_gap_eV": null}, "structure": {"cell": {"a": 9.085, "b": 9.1, "c": 9.418, "alpha": 93.26, "beta": 97.67, "gamma": 117.9}, "sites": [["Rb", "2i", 0.1701, 0.2611, 0.0512], ["H", "2i", -0.0067, 0.3363, 0.5475], ["H", "2i", 0.0455, 0.9397, 0.7001], ["H", "2i", 0.0871, 0.2219, 0.4119], ["H", "2i", 0.162, 0.4857, 0.5195], ["H", "2i", 0.144, 0.0445, 0.3989], ["H", "2i", 0.2314, 0.4001, 0.7164], ["H", "2i", 0.3674, 0.5553, 0.8281], ["H", "2i", 0.433, 0.3697, 0.804], ["C", "2i", 0.3122, 0.7909, 0.1621], ["C", "2i", 0.312, 0.9444, 0.1365], ["C", "2i", 0.3334, 0.9862, 0.4679], ["C", "2i", 0.3564, 0.8362, 0.4933], ["C", "2i", 0.3688, 0.9141, 0.8174], ["C", "2i", 0.3713, 0.0689, 0.804], ["C", "2i", 0.4578, 0.7773, 0.1804], ["C", "2i", 0.4743, 0.1406, 0.4757], ["C", "2i", 0.4843, 0.1021, 0.1468], ["O", "2i", 0.0765, 0.1343, 0.3374], ["O", "2i", 0.1125, 0.3716, 0.5447], ["O", "2i", 0.1769, 0.952, 0.4414], ["O", "2i", 0.1826, 0.9565, 0.1061], ["O", "2i", 0.2282, 0.6986, 0.4847], ["O", "2i", 0.2446, 0.0901, 0.7807], ["O", "2i", 0.3087, 0.432, 0.8102], ["O", "2i", 0.4521, 0.6328, 0.1877], ["O", "2i", 0.4818, 0.2336, 0.1216], ["Cl", "2i", 0.1192, 0.6162, 0.1529], ["Cl", "2i", 0.1755, 0.7351, 0.7981], ["Cl", "2i", 0.4555, 0.3169, 0.4522]], "relaxed_in": "r²SCAN+rVV10", "starting_structure": "a measured one from the Crystallography Open Database"}, "ground_state": {"method": "r²SCAN+rVV10", "program": "our DFT code", "energy_above_hull_meV_per_atom": 216, "magnetic_order": "none"}, "notes_on_the_results": {"notes": ["The band edges are HSE06's, by our DFT code, 2.0 eV apart. Aligned by the mean electrostatic potential, HSE06's valence-band top lies 0.35 eV below r²SCAN+rVV10's, and its conduction-band bottom 0.27 eV above r²SCAN+rVV10's, whose gap is 1.41 eV with the supercell's settings. Unless it is said below, a deep level stays put while those edges move, so its depth changes by that edge's shift.", "The defect's levels aren't settled, since at a charge of +3 a run didn't finish or didn't settle.", "The study goes on without counting those runs of the defect, so none of the numbers below is settled. That leaves no calculated state at a charge of +3, though one there may be stable. It may lie far lower, so any formation energy below may be far too high, and any charge beyond those that were calculated is a guess. As the Fermi level rises through the gap, the defect's charge goes from 0 to −1. (0/−1) isn't settled: at a charge of 0, the search for a trapped hole found only one that has at most a quarter of its orbital on any one atom, and whose depth this method can't give. Such a carrier can still be a small polaron that one atom shares with its neighbours. By r²SCAN or r²SCAN+rVV10, with the self-interaction taken out, most that we examined had over two thirds of their orbital on seven atoms. It isn't known whether the defect can turn positive.", "At a charge of −1, its 7 nearest O (at first 2.90 to 3.22 Å away) move about 0.1 Å outwards, and its 4 nearest H (at first 3.32 to 3.48 Å away) move by up to 0.1 Å outwards and 0.2 Å inwards.", "Formation energy, not settled: 0.93 eV with the Fermi level in mid-gap (1.70 eV or less at the valence-band top and −0.08 eV at the conduction-band bottom), with a chemical potential, counted from the element at 0 K, of −3.60 eV for Rb, in equilibrium with elemental C, solid CO₂ from the Materials Project, solid RbCl from the Materials Project, solid (H₃O)Cl from the Materials Project and solid (H₃O)Cl·2H₂O from the Materials Project. By these energies the crystal can't form from Cl₂, H₂ and O₂ at 1000 K and 1 bar (−1.20 eV for Cl, −0.71 eV for H and −1.10 eV for O), so, of the growths that its competing phases allow, the one that needs the least of those gases is taken, whether or not it is the best. Where the energy is below zero, the defect would form until it had moved the Fermi level. These energies put the crystal 216 meV per atom above its competing phases of other formulas, so it is taken as level with them, which narrows the chemical potentials' range or fixes them.", "At a charge of +3 at least one starting structure didn't settle, or rearranged the whole cell, and is left out.", "These further numbers aren't settled. At a charge of 0 the search for a trapped hole found one that is bound by 1.08 eV, but only 20% of it lies on its leading atom. The distortion that traps the hole costs 0.46 eV, so that its light would peak at 0.49 eV.", "The remaining notes are on the crystal's structure and ground state.", "Its volume ends 7% smaller than in the measured structure from which it began.", "The crystal's strongest bonds, judged by their lengths, formed layers before its relaxation, and now form a three-dimensional network."], "on_the_method": {"known_error": "This sort of defect wasn't checked systematically, but donors' levels deeper than 0.1 eV were 0.4 eV from measured ones on average, and anion vacancies' 0.6 eV; formation energies were 0.5 eV off for Schottky and Frenkel pairs, nearly all in halides, and a like calculation of neutral oxygen vacancies was 0.8 eV off."}}, "run_times": {"this_property": ["Our DFT code, r²SCAN single point, 2 runs (60 atoms): 12 s (18 k-points) and 28 s (60 k-points) on 16 vCPUs (AMD EPYC).", "Our DFT code, r²SCAN single point with band energies, 3 runs (60 atoms): from 18 s (18 k-points, bands at 22 k-points) to 38 s (18 k-points, bands at 96 k-points) on 16 vCPUs, summing to 77 s.", "Our DFT code, HSE06 single point with band energies (60 atoms, 18 k-points, bands at 1 k-point): 6.0 min on 32 vCPUs (AMD EPYC).", "Our DFT code, r²SCAN DFPT Γ-point phonons, permittivity and Born charges with their ground state (60 atoms, 48 k-points, further k-points of its own for the field's response): 13 min on 16 vCPUs (AMD EPYC).", "pydefect, finite-size charge corrections, 35 runs: 3 to 11 s each on 4 vCPUs (AMD EPYC), summing to 4.1 min.", "Its runs, timed or not, include those on the perfect crystal, and any on an element, but not those behind its hull of competing phases."]}}